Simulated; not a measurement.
{"formula": "Ni(NH3)4(SCN)2", "space_group": "C2/m", "property": "effective masses", "method": {"name": "r²SCAN+rVV10 without spin–orbit coupling or phonons, as the bare bands' conductivity masses, averaged over each edge's carriers at 300 K", "program": "The DFT code and BoltzTraP2 26.3.1"}, "notes": ["A carrier's mass is the harmonic mean over directions.", "The distance to the next band is the least at one k-point, among the states within 0.1 eV of the edge.", "A density-of-states mass is that of one band with both spins which would hold as many carriers.", "The moments are held in their order, which a real crystal may have lost at 300 K. Another order, even of nearly the same energy, can halve or double a heavy mass.", "Values are capped at 50 mₑ. A heavier mass is only rough, and the interpolation's noise can make it far too light.", "Coordinates of k are in the reciprocal axes of the conventional cell.", "The remaining notes are on the crystal's structure and ground state.", "Without a U, the gap in r²SCAN+rVV10 of a compound with moments on an open d shell can be several times too narrow.", "r²SCAN+rVV10 can choose the wrong magnetic order, or give one to a crystal that really has none."], "caution": "Some of these results are doubtful; see the notes after them.", "structure": {"cell": {"a": 11.022, "b": 7.87, "c": 5.663, "beta": 102.15}, "sites": [["Ni", "2a", 0, 0, 0], ["C", "4i", 0.2361, 0, 0.4422], ["N", "4i", 0.1466, 0, 0.288], ["N", "8j", 0.09, 0.1952, 0.8451], ["H", "8j", 0.0304, 0.2627, 0.7175], ["H", "8j", 0.1276, 0.279, 0.9776], ["H", "8j", 0.1606, 0.155, 0.7685], ["S", "4i", 0.3577, 0, 0.6645]], "relaxed_in": "r²SCAN+rVV10", "starting_structure": "a measured one from the Crystallography Open Database"}, "values": {"electron_mass_mₑ": 5.3, "electron_masses_by_direction_mₑ": {"along b": 4.5, "at 11° from [10−1]": 4.6, "at 25° from [101]": 8.1}, "electron_density_of_states_mass_mₑ": 4.2, "effective_density_of_conduction_states_at_300_K_per_cm3": 2.1e+20, "conduction_bottom_at": "near k = (0.36, 0, 0.17)", "distance_to_the_next_conduction_band_of_its_spin_eV": 0.04, "distance_to_the_conduction_bottom_of_the_other_spin_eV": 0.55, "hole_mass_mₑ": 15, "hole_masses_by_direction_mₑ": {"at 20° from [10−1]": 8.7, "along b": 17, "at 16° from [101]": "over 50"}, "hole_density_of_states_mass_mₑ": 12, "effective_density_of_valence_states_at_300_K_per_cm3": 1e+21, "valence_top_at": "near k = (1, 0.3, −0.5)", "distance_to_the_next_valence_band_of_its_spin_eV": 0.36, "distance_to_the_valence_top_of_the_other_spin_eV": 0.27}, "ground_state": {"method": "r²SCAN+rVV10", "program": "dft", "energy_above_hull_meV_per_atom": 48, "magnetic_order": "ferromagnetic", "kind_of_order_is_decided_in_this_method": false}, "notes_on_the_results": {"notes": ["Holes, whose edge lies at a point near k = (1, 0.3, −0.5): 8.67 mₑ at 20° from [10−1], 16.6 along b and 53 at 16° from [101], with a harmonic mean of 15.4. Their density-of-states mass, that of one band with both spins which would hold as many carriers as all their valleys do, is 11.6 mₑ. At the edge's own wavevector, the next band of its spin lies 0.49 eV lower. Among the states within 0.1 eV of the edge, that vertical distance falls to about 0.36 eV. The other spin's edge lies about 0.27 eV lower.", "HSE06 puts the conduction bottom at Γ, so the electrons' masses may differ from these.", "HSE06 puts the valence top at Γ, so the holes' masses may differ from these.", "The remaining notes are on the crystal's structure and ground state.", "The magnetic order is undecided, since the lowest states are too close to rank with confidence.", "The gap depends on the order: in r²SCAN+rVV10 and on the same k-points, another state, with opposed spins and no net moment, has a gap that is 0.07 eV wider."], "on_the_method": {"known_error": "We have no test on magnets or on crystals of molecules or on bands as narrow as its electrons' and holes', whose masses depend strongly on the functional, and whose real carriers often hop as small polarons."}}, "run_times": {"this_property": ["r²SCAN+rVV10 single point with band energies, 6 runs (23 atoms, 252 k-points, spin-polarised): from 14 s (bands at 15 k-points) to 31 s (bands at 320 k-points) on 16 vCPUs (AMD EPYC), summing to 2.3 min.", "BoltzTraP2, band interpolation and Boltzmann transport (23 atoms, 6 bands, 344 irreducible k-points): 6 s on 4 vCPUs (AMD EPYC).", "Together these used 37 vCPU-minutes."]}}